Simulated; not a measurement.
{"formula": "Ca(PF6)F", "space_group": "P-1", "property": "Seebeck coefficient against doping and temperature", "of": {"carriers": "electrons"}, "method": {"name": "Boltzmann equation at a constant relaxation time, on r²SCAN's bands with spin–orbit coupling", "program": "The DFT code and BoltzTraP2 26.3.1", "known_error": "In our only tests with gaps over 1 eV in r²SCAN, on three oxides and TiCoSb, whose gaps reach 2.2 eV, it fell short of all 14 measured coefficients, typically by a third."}, "notes": ["BoltzTraP2 interpolated the bands from 256 k-points that symmetry leaves distinct, and misses further points near the edges by about 1 meV.", "Each mass is that of one parabolic band with as many electrons and the same conductivity or Seebeck coefficient.", "The values without an axis are for grains of all orientations side by side. In so low a symmetry the axes are the conductivity's principal ones, which are found anew at each doping and temperature.", "While one sign of carrier conducts, the coefficient depends on how the relaxation time changes with energy, and not on its length. The second set of values has scattering in proportion to the density of states, which in doped crystals missed measurements by more, nearly always falling short, and sometimes had the wrong sign.", "The highest power factor is sought among the dopings of 10¹⁷ to 10²¹ per cm³ that give the coefficient the carriers' own sign, and leave the Fermi level within 0.5 eV of the gap.", "Doping only moves the Fermi level in the static crystal's bands, which is crude at 10²¹ per cm³. Phonon drag and polarons are left out, and whether the crystal can be so doped or so heated isn't calculated.", "The remaining notes are on the crystal's structure and ground state.", "The gap of a halide in r²SCAN is typically 25 to 35% too narrow, by our tests."], "values": {"net_doping_per_cm3": [1e+18, 1e+19, 1e+20, 1e+21], "seebeck_coefficient_microvolt_per_K": {"300 K": [-440, -247, -89, -22], "600 K": [-531, -334, -152, -42], "900 K": [-584, -387, -198, -59]}, "seebeck_coefficient_with_scattering_by_density_of_states_microvolt_per_K": {"300 K": [-390, -202, -60, -8], "600 K": [-481, -286, -112, -14], "900 K": [-532, -336, -150, -20]}, "seebeck_coefficient_by_axis_microvolt_per_K": {"best conducting": {"300 K": [-441, -248, -89, -24], "600 K": [-533, -336, -154, -46], "900 K": [-587, -390, -201, -65]}, "second": {"300 K": [-440, -247, -88, -21], "600 K": [-530, -333, -151, -41], "900 K": [-582, -385, -196, -59]}, "third": {"300 K": [-440, -247, -88, -19], "600 K": [-530, -333, -151, -37], "900 K": [-582, -385, -196, -52]}}, "conductivity_over_relaxation_time_1e18_per_ohm_m_s": {"300 K": [0.042, 0.42, 4.1, 32], "600 K": [0.041, 0.41, 4.0, 32], "900 K": [0.039, 0.39, 3.8, 31]}, "conductivity_over_relaxation_time_by_axis_1e18_per_ohm_m_s": {"best conducting": {"300 K": [0.048, 0.48, 4.7, 40], "600 K": [0.047, 0.47, 4.6, 40], "900 K": [0.046, 0.46, 4.5, 39]}, "second": {"300 K": [0.04, 0.4, 3.9, 30], "600 K": [0.039, 0.39, 3.8, 29], "900 K": [0.037, 0.37, 3.6, 29]}, "third": {"300 K": [0.037, 0.37, 3.6, 27], "600 K": [0.036, 0.36, 3.5, 27], "900 K": [0.034, 0.34, 3.3, 26]}}, "fermi_level_above_the_conduction_band_bottom_eV": {"300 K": [-0.07, 0.0, 0.11, 0.48], "600 K": [-0.19, -0.07, 0.09, 0.48], "900 K": [-0.33, -0.15, 0.06, 0.46]}, "conductivity_mass_in_electron_masses": {"300 K": [0.67, 0.67, 0.69, 0.87], "600 K": [0.69, 0.7, 0.71, 0.88], "900 K": [0.72, 0.72, 0.74, 0.91]}, "seebeck_mass_in_electron_masses": {"300 K": [0.66, 0.66, 0.67, 0.72], "600 K": [0.67, 0.67, 0.67, 0.7], "900 K": [0.67, 0.67, 0.68, 0.67]}, "highest_power_factor_over_relaxation_time_1e10_W_per_m_K2_s": {"300 K": 3.4, "600 K": 9.3, "900 K": 16}, "doping_at_that_power_factor_per_cm3": {"300 K": 5e+19, "600 K": 1e+20, "900 K": 2e+20}, "seebeck_coefficient_at_that_power_factor_microvolt_per_K": {"300 K": -131, "600 K": -137, "900 K": -142}, "gap_of_these_bands_eV": 8.35}, "structure": {"cell": {"a": 4.449, "b": 7.227, "c": 6.987, "alpha": 75.19, "beta": 85.89, "gamma": 77.79}, "sites": [["Ca", "2i", 0.2188, 0.161, 0.3294], ["P", "2i", 0.3238, 0.3138, 0.8095], ["F", "2i", 0.0755, 0.1964, 0.9332], ["F", "2i", 0.0863, 0.5197, 0.8053], ["F", "2i", 0.1819, 0.3076, 0.6035], ["F", "2i", 0.267, 0.9003, 0.5957], ["F", "2i", 0.4296, 0.5692, 0.3066], ["F", "2i", 0.4404, 0.8918, 0.1903], ["F", "2i", 0.458, 0.3138, 0.0201]], "relaxed_in": "r²SCAN", "starting_structure": "a guess, made by putting other elements into another crystal's structure, and relaxing or resizing it with learned potentials"}, "ground_state": {"method": "r²SCAN", "program": "dft", "energy_above_hull_meV_per_atom": 0, "magnetic_order": "none"}, "notes_on_the_results": {"notes": ["The bands have a gap of 8.35 eV, against a gap of 8.35 eV without spin–orbit coupling.", "Within 0.3 eV of their bottom, the conduction bands have minima at Γ (one valley)."]}, "run_times": {"this_property": ["r²SCAN+SOC single point with band energies, 3 runs (18 atoms, 45 k-points): from 14 s (bands at 7 k-points) to 32 s (bands at 106 k-points) on 16 vCPUs, summing to 73 s.", "BoltzTraP2, band interpolation and Boltzmann transport (18 atoms, 17 bands, 256 irreducible k-points): 8 s on 4 vCPUs (AMD EPYC).", "BoltzTraP2, band interpolation and search for valleys (18 atoms, 17 bands, 256 irreducible k-points): 3 s on 4 vCPUs (AMD EPYC).", "Together these used 20 vCPU-minutes."]}}